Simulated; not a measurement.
{"material": "amorphous SiO₂/largely crystalline HfO₂ with an oxide layer of 75% Sc and 25% Ba", "family": "dipole layers between amorphous silica and largely crystalline hafnia", "design": {"dopant": "Ba", "codopant": "Sc", "share": 75}, "added_cations_1e14_per_cm2": {"Ba": 1.81, "Sc": 5.44}, "method": "Learned potentials made this structure. NEP89 quenched the two films, and PET-MAD relaxed them, and then, with every mass set to 25 u, melted the middle of the stack at 5000 K, held it at 3200 K for 4.5 ps, cooled it to 1400 K in 9 ps and then to 100 K, and relaxed it. r²SCAN at 500 eV (PAW, Γ point, dipole correction) then relaxed it for up to 12 steps, towards 0.12 eV/Å. Atoms tagged 0 stayed where the potentials put them, and those tagged 2 moved as one body. The undoped stacks' and crystalline oxides' values were calculated beforehand in the DFT code, with the same PAW files. A threshold shift is the vacuum step of a blank, which is the same stack with a layer of HfO₂, less this stack's.", "check_against_measurements": "This method missed its check: for six elements, differences between mean shifts were 0.32 V off, where 0.25 was allowed and predicting no change gives 0.44. That supports a large change's direction, and not its size. The other quantities are unchecked. No measured shift was compared for Ba. Measured with Sc alone, in other stacks: −0.05 V for a whole film of its oxide, with fixed charge taken out (Adachi et al., ECS Transactions 11(4), 157, 2007).", "limits": "There is no silicon channel, gate metal or fixed charge, and the layer was put at the interface by hand. The potentials have no explicit long-range electrostatics. PET-MAD's energies favour large dipoles more than r²SCAN's do, so it probably exaggerates differences between layers. The slab's free faces can set its gap. The melt's height is fixed by an assumed volume for each oxide, which the added thickness mostly repeats.", "note": "This is one small glass. Its step scatters from glass to glass by 0.6 to 1.2 V, depending on the layer, so only the mean of many is a prediction. A state's shares are as the DFT code divides it among the atoms, and another division would give other shares.", "zero_of_the_shifts": "The blank only adds HfO₂ to HfO₂, which should shift nothing, yet its vacuum step lies 0.26 ± 0.05 V from that of the stack with no layer, for an unknown cause. So the zero of these shifts is unsure by about that much, and those from the blank were mostly more negative than the measured ones.", "threshold_shift_of_all_cells_V": {"mean": -0.555, "standard_error": 0.081, "cells": 128, "mean_from_the_stack_with_no_layer": -0.291}, "r2SCAN": {"vacuum_step_hafnia_less_silica_eV": -1.124, "slab_gap_eV": 4.241, "highest_filled_state_shares": {"Si": 0.01, "O": 0.94, "Hf": 0.03, "Ba": 0.01, "Sc": 0.01}, "lowest_empty_state_shares": {"Si": 0.0, "O": 0.4, "Hf": 0.6, "Ba": 0.0, "Sc": 0.0}, "threshold_shift_V": -0.654, "largest_force_left_eV_per_angstrom": 0.104, "dopants": {"Ba": {"effective_coordination_number": 5.86, "oxygen_bond_angstrom": 2.721, "share_of_its_oxygens_on_Si": 0.45, "share_of_its_oxygens_on_Hf": 0.55}, "Sc": {"effective_coordination_number": 4.65, "oxygen_bond_angstrom": 2.063, "share_of_its_oxygens_on_Si": 0.39, "share_of_its_oxygens_on_Hf": 0.44}}, "Si_O_Si_bridges": 43, "oxygens_on_one_Si": 10, "O_O_bonds": 0}, "structure_from_the_learned_potentials": {"cell_angstrom": [10.5, 10.5, 29.0], "elements": "Si O O Si O O O O O O O O O O Si O O O O Si O Si O Si O O O Si O O Si O Si Si O O O O O Si O O Si Si Si Si Si O O O O O O Si Si O O O Si Si Si Si O O O O O O Si Si O O O O O Hf O O Hf Hf O O O Hf Hf O Hf O Hf O O Hf O O O O O O O O O O Hf Hf O Hf O Hf Hf Hf O O Hf O O O O O O O O Hf O O O O O O Hf O O Hf O Hf Hf O Hf O Hf Hf Hf O O O O O O Ba Sc Sc O Ba O Sc O O O O Sc Sc O Sc O", "tags": "0110000011001011011111110101001001100110111010111110011011000011000001101222211212122212221112222212212111211111211122111211212112221111222121221111111111111111111", "positions_angstrom": [[5.218, 5.362, 8.05], [1.12, 5.996, 11.643], [7.987, 3.816, 9.242], [4.324, 3.213, 6.161], [1.137, 1.319, 5.977], [6.629, 0.207, 6.179], [0.399, 10.289, 8.131], [4.559, 6.758, 7.491], [2.436, 4.306, 10.103], [3.709, 0.026, 10.513], [2.836, 3.386, 5.519], [2.194, 7.564, 6.707], [0.769, 7.99, 9.955], [7.838, 1.337, 8.297], [1.536, 3.142, 9.42], [9.48, 5.932, 10.04], [4.456, 1.588, 6.29], [9.222, 9.393, 10.054], [6.132, 6.809, 11.861], [8.229, 2.482, 12.543], [5.43, 5.541, 9.605], [4.514, 9.707, 9.442], [1.797, 1.821, 10.327], [5.583, 2.617, 11.695], [0.028, 6.51, 5.558], [9.243, 1.905, 13.687], [10.154, 7.907, 7.712], [0.03, 6.834, 10.861], [5.563, 3.87, 5.285], [4.366, 4.037, 7.584], [2.824, 6.812, 15.542], [4.326, 9.26, 6.338], [7.028, 4.199, 5.987], [9.36, 4.642, 9.088], [9.61, 7.555, 11.998], [3.38, 8.829, 8.703], [7.637, 2.713, 6.195], [5.579, 8.783, 10.226], [4.872, 3.178, 14.185], [1.472, 2.885, 6.256], [3.714, 5.937, 11.626], [7.428, 9.094, 12.023], [5.949, 8.462, 11.784], [0.607, 7.782, 6.389], [2.38, 4.999, 11.595], [0.201, 0.11, 6.51], [9.002, 9.061, 11.672], [5.693, 4.242, 11.827], [8.723, 8.114, 19.071], [3.753, 0.1, 15.161], [4.874, 8.925, 12.866], [1.792, 2.91, 7.847], [9.182, 0.542, 6.198], [5.23, 5.642, 11.176], [7.663, 2.271, 9.642], [9.522, 5.233, 7.608], [6.127, 2.234, 10.188], [1.067, 9.976, 14.86], [10.381, 8.952, 8.944], [7.81, 1.194, 6.695], [5.103, 0.162, 6.731], [3.623, 8.076, 7.278], [10.494, 3.579, 9.525], [8.585, 1.984, 10.992], [5.194, 0.178, 8.339], [0.514, 9.245, 5.674], [6.644, 5.122, 7.282], [0.252, 3.848, 5.782], [9.777, 5.136, 6.021], [2.91, 1.141, 11.292], [8.246, 4.035, 12.962], [8.309, 4.967, 5.299], [4.051, 2.169, 11.79], [5.444, 8.634, 21.89], [5.446, 5.915, 21.706], [1.948, 7.169, 23.288], [1.947, 5.916, 21.706], [1.544, 2.13, 14.762], [9.028, 6.308, 19.612], [5.442, 1.914, 23.279], [7.187, 0.024, 20.004], [3.692, 0.621, 23.644], [9.843, 9.808, 12.824], [7.193, 9.751, 22.176], [0.195, 4.506, 22.194], [1.942, 3.389, 21.897], [1.934, 5.822, 19.579], [7.191, 3.061, 23.713], [8.941, 1.914, 23.282], [8.944, 3.392, 21.901], [2.047, 4.281, 18.322], [3.086, 3.554, 14.644], [0.289, 1.892, 19.974], [7.193, 8.315, 23.71], [1.938, 0.665, 21.693], [8.948, 5.92, 21.712], [8.941, 0.667, 21.693], [1.946, 8.636, 21.89], [3.892, 7.851, 16.199], [0.192, 3.06, 23.715], [5.442, 0.663, 21.692], [3.6, 5.496, 14.984], [3.694, 4.504, 22.186], [1.898, 0.598, 19.512], [1.46, 1.7, 17.824], [5.316, 6.149, 19.563], [3.696, 8.317, 23.708], [3.939, 3.404, 18.295], [7.296, 3.955, 17.951], [0.27, 3.224, 18.405], [3.792, 4.72, 20.085], [8.683, 5.485, 17.842], [5.445, 7.167, 23.289], [2.089, 7.622, 14.274], [8.694, 2.691, 18.702], [3.717, 9.892, 20.01], [7.191, 0.619, 23.649], [3.698, 5.872, 23.661], [5.901, 2.436, 18.461], [9.372, 0.076, 17.793], [1.963, 9.637, 17.924], [3.695, 9.752, 22.172], [7.183, 5.127, 19.937], [2.206, 0.371, 12.518], [7.195, 5.872, 23.666], [0.428, 6.945, 18.846], [8.945, 8.638, 21.898], [0.195, 9.866, 20.022], [9.025, 0.836, 19.562], [5.445, 3.388, 21.894], [0.202, 5.873, 23.669], [1.941, 1.914, 23.28], [0.092, 4.724, 20.03], [5.348, 0.725, 19.503], [4.002, 8.689, 18.049], [5.711, 7.812, 18.693], [0.196, 9.754, 22.174], [0.19, 0.619, 23.649], [8.947, 7.171, 23.294], [10.331, 8.881, 18.091], [7.194, 4.506, 22.191], [1.746, 6.34, 16.604], [3.692, 3.061, 23.71], [0.199, 8.317, 23.708], [10.048, 8.085, 16.243], [5.034, 10.375, 17.749], [7.531, 3.698, 15.978], [6.212, 5.365, 14.398], [9.29, 3.878, 14.799], [0.505, 0.863, 13.578], [2.247, 3.999, 12.818], [5.94, 1.293, 15.576], [5.38, 4.923, 17.917], [2.181, 0.796, 16.16], [6.669, 1.908, 12.702], [10.363, 3.874, 16.533], [3.378, 7.13, 19.274], [9.711, 5.855, 14.732], [3.165, 9.419, 13.822], [0.092, 8.18, 14.362], [3.572, 1.906, 19.568], [10.305, 5.995, 16.584], [3.597, 2.652, 16.502]]}, "structure_after_r2SCAN": {"cell_angstrom": [10.5, 10.5, 29.0], "elements": "Si O O Si O O O O O O O O O O Si O O O O Si O Si O Si O O O Si O O Si O Si Si O O O O O Si O O Si Si Si Si Si O O O O O O Si Si O O O Si Si Si Si O O O O O O Si Si O O O O O Hf O O Hf Hf O O O Hf Hf O Hf O Hf O O Hf O O O O O O O O O O Hf Hf O Hf O Hf Hf Hf O O Hf O O O O O O O O Hf O O O O O O Hf O O Hf O Hf Hf O Hf O Hf Hf Hf O O O O O O Ba Sc Sc O Ba O Sc O O O O Sc Sc O Sc O", "tags": "0110000011001011011111110101001001100110111010111110011011000011000001101222211212122212221112222212212111211111211122111211212112221111222121221111111111111111111", "positions_angstrom": [[5.218, 5.362, 8.05], [1.096, 6.011, 11.587], [8.005, 3.832, 9.231], [4.324, 3.213, 6.161], [1.137, 1.319, 5.977], [6.629, 0.207, 6.179], [0.399, 10.289, 8.131], [4.559, 6.758, 7.491], [2.488, 4.404, 9.997], [3.678, 0.073, 10.472], [2.836, 3.386, 5.519], [2.194, 7.564, 6.707], [0.772, 8.024, 9.962], [7.838, 1.337, 8.297], [1.555, 3.217, 9.407], [9.427, 6.011, 10.029], [4.456, 1.588, 6.29], [9.201, 9.408, 10.016], [6.145, 6.898, 11.837], [8.262, 2.563, 12.482], [5.497, 5.593, 9.582], [4.497, 9.73, 9.439], [1.812, 1.921, 10.344], [5.601, 2.715, 11.695], [0.028, 6.51, 5.558], [9.254, 2.009, 13.649], [10.154, 7.907, 7.712], [0.002, 6.879, 10.858], [5.563, 3.87, 5.285], [4.366, 4.037, 7.584], [2.802, 6.984, 15.318], [4.326, 9.26, 6.338], [7.028, 4.199, 5.987], [9.357, 4.692, 9.104], [9.625, 7.644, 12.001], [3.38, 8.829, 8.703], [7.637, 2.713, 6.195], [5.588, 8.848, 10.224], [4.921, 3.334, 14.079], [1.472, 2.885, 6.256], [3.717, 6.074, 11.511], [7.446, 9.173, 12.03], [5.962, 8.549, 11.778], [0.607, 7.782, 6.389], [2.412, 5.098, 11.487], [0.201, 0.11, 6.51], [9.008, 9.144, 11.639], [5.689, 4.342, 11.8], [8.735, 8.385, 18.903], [3.783, 0.382, 15.056], [4.91, 9.034, 12.861], [1.792, 2.91, 7.847], [9.182, 0.542, 6.198], [5.245, 5.736, 11.14], [7.668, 2.293, 9.627], [9.522, 5.233, 7.608], [6.139, 2.302, 10.185], [1.125, 10.136, 14.792], [10.381, 8.952, 8.944], [7.81, 1.194, 6.695], [5.103, 0.162, 6.731], [3.623, 8.076, 7.278], [10.524, 3.674, 9.554], [8.609, 1.987, 10.957], [5.194, 0.178, 8.339], [0.514, 9.245, 5.674], [6.644, 5.122, 7.282], [0.252, 3.848, 5.782], [9.777, 5.136, 6.021], [2.935, 1.21, 11.271], [8.291, 4.127, 12.832], [8.309, 4.967, 5.299], [4.089, 2.213, 11.768], [5.432, 8.951, 21.72], [5.433, 6.232, 21.535], [1.935, 7.487, 23.117], [1.934, 6.233, 21.535], [1.542, 2.332, 14.649], [9.025, 6.576, 19.437], [5.43, 2.231, 23.109], [7.179, 0.28, 19.841], [3.68, 0.938, 23.473], [9.87, 9.935, 12.742], [7.181, 10.069, 22.006], [0.182, 4.824, 22.023], [1.929, 3.706, 21.727], [1.929, 6.102, 19.405], [7.178, 3.379, 23.543], [8.929, 2.232, 23.111], [8.932, 3.71, 21.73], [2.046, 4.54, 18.187], [3.144, 3.734, 14.526], [0.279, 2.148, 19.834], [7.181, 8.633, 23.539], [1.925, 0.983, 21.522], [8.936, 6.238, 21.541], [8.928, 0.984, 21.522], [1.934, 8.954, 21.719], [3.784, 8.155, 15.92], [0.179, 3.378, 23.544], [5.43, 0.981, 21.521], [3.65, 5.692, 14.808], [3.682, 4.821, 22.016], [1.896, 0.854, 19.362], [1.486, 1.968, 17.702], [5.308, 6.419, 19.367], [3.683, 8.635, 23.538], [3.936, 3.654, 18.164], [7.296, 4.187, 17.818], [0.284, 3.477, 18.287], [3.787, 5.018, 19.915], [8.652, 5.743, 17.678], [5.432, 7.485, 23.118], [2.043, 7.743, 14.046], [8.688, 2.944, 18.58], [3.706, 10.151, 19.833], [7.178, 0.937, 23.478], [3.685, 6.19, 23.49], [5.899, 2.682, 18.33], [9.377, 0.346, 17.61], [1.954, 9.9, 17.752], [3.683, 10.07, 22.002], [7.171, 5.413, 19.776], [2.24, 0.449, 12.499], [7.183, 6.19, 23.496], [0.423, 7.196, 18.618], [8.933, 8.956, 21.728], [0.186, 10.131, 19.844], [9.016, 1.085, 19.392], [5.432, 3.706, 21.724], [0.19, 6.191, 23.499], [1.928, 2.231, 23.11], [0.085, 5.019, 19.867], [5.336, 0.977, 19.342], [3.98, 8.942, 17.826], [5.686, 8.033, 18.396], [0.184, 10.072, 22.004], [0.177, 0.937, 23.479], [8.935, 7.488, 23.124], [10.322, 9.139, 17.899], [7.181, 4.824, 22.021], [1.743, 6.499, 16.391], [3.68, 3.379, 23.539], [0.187, 8.634, 23.537], [10.009, 8.28, 16.08], [5.023, 10.624, 17.591], [7.551, 3.853, 15.868], [6.296, 5.548, 14.316], [9.322, 4.008, 14.699], [0.547, 1.014, 13.509], [2.324, 4.074, 12.687], [6.02, 1.47, 15.471], [5.38, 5.16, 17.752], [2.209, 1.026, 16.057], [6.705, 2.007, 12.682], [10.362, 4.091, 16.427], [3.362, 7.412, 19.069], [9.652, 5.988, 14.6], [3.21, 9.556, 13.843], [0.107, 8.382, 14.215], [3.573, 2.17, 19.438], [10.282, 6.207, 16.426], [3.603, 2.893, 16.386]]}, "run_times": ["melt and quench of 2 cells with the learned potential PET-MAD, 64 runs (163 atoms): 2,089 to 5,390 s each on 4 vCPUs (AMD EPYC, Intel Xeon).", "r²SCAN relaxation, 128 runs (163 atoms): 116 to 1,160 s each on 16 vCPUs (AMD EPYC, Intel Xeon).", "HSE06 single point, 4 runs (163 atoms): 442 to 1,558 s each on 16 vCPUs (AMD EPYC, Intel Xeon)."]}